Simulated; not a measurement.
{"formula": "CaZnSi2", "space_group": "Cmcm", "property": "orbital make-up of the electronic states", "method": {"name": "r²SCAN, with Löwdin's projections of the states", "program": "our DFT code", "known_error": "In our tests on 61 crystals, our DFT code and VASP agreed within 0.05 eV on a centre and 1 point on a share nine times in ten, but another choice of orbitals often changes a share by 10 to 60% of itself, and typically moves a centre by 0.1 eV, or by 0.3 for an early metal's d and 0.7 for a metal's p."}, "notes": ["Our DFT code projects the states on free atoms' orbitals, made orthogonal by Löwdin's method, and our own script averages over energy, so counts and shares are approximate.", "A shell's centre is the mean energy of the middle 80% of its filled states, over all its element's atoms, and its marks are the means around their 10% and 90% points. Its count includes its share of the bonds, so a formally empty shell has one too.", "In our tests against measurement (in arXiv:1505.05245 and arXiv:2007.11150), r²SCAN put the d states of Zn and Cd 1.6 to 3.2 eV too high.", "Energies are from the Fermi level, and states are counted down to −17 eV. A shell may have gaps between its marks, so its centre is a mean and needn't be a level. Weight in a distant band can pull a mark far out, and the centre too.", "Densities of states are of both spins, and are converged to about 5%, except beside narrow peaks and in dips. Those at the Fermi level are averaged over about 0.1 eV, so beside a steep edge they take in its tail.", "The rest of the states lies in shells that aren't named, such as most elements' outer s, or in no orbital, as between the atoms. Most metals' empty p shells aren't projected on, so their neighbours' counts and shares take in part of that weight.", "The empty d shell of Ca is projected on for the shares, and not for the counts.", "The d shell of Ca is wide enough to take in part of the neighbours' states, so its weight at the Fermi level can be too high."], "structure": {"cell": {"a": 4.375, "b": 17.323, "c": 4.014}, "sites": [["Ca", "4c", 0, 0.1005, 0.25], ["Zn", "4c", 0, 0.3283, 0.25], ["Si", "4c", 0, 0.4649, 0.25], ["Si", "4c", 0, 0.7532, 0.25]], "relaxed_in": "r²SCAN", "starting_structure": "a calculated one from the Alexandria database"}, "values": {"filled_shells": {"Zn 3d": {"electrons_per_atom": 9.9, "centre_eV": -8.3, "lower_mark_eV": -8.7, "upper_mark_eV": -7.8}, "Si 3p": {"electrons_per_atom": 3.5, "centre_eV": -3.65, "lower_mark_eV": -8.1, "upper_mark_eV": -1.1}}, "states_at_the_fermi_level_per_eV_per_atom": 0.26, "mean_states_per_eV_per_atom_in_ranges_from_the_fermi_level": {"−1.5 to 0 eV": 0.26, "−0.3 to 0 eV": 0.24, "0 to 0.3 eV": 0.21, "0 to 1.5 eV": 0.35}, "shares_at_the_fermi_level_percent": {"Si 3p": 51, "Ca 3d": 24, "Zn 3d": 1, "the rest": 24}, "states_at_the_fermi_level_per_eV_per_atom_of_its_element": {"Ca 3d": 0.25, "Zn 3d": 0.012, "Si 3p": 0.27}}, "ground_state": {"method": "r²SCAN", "program": "our DFT code", "energy_above_hull_meV_per_atom": 89, "magnetic_order": "none"}, "notes_on_the_results": {"notes": ["Within 1.5 eV of the Fermi level the density of states, per eV and atom and averaged over about 0.1 eV, is highest (0.50) at +1.05 eV. Within 1.5 eV of the Fermi level it is lowest (0.21) at −0.35 eV."]}, "run_times": {"this_property": ["Our DFT code, r²SCAN single point with density of states, 2 runs (8 atoms, 9×9×9 k-mesh, 16×16×16 k-mesh for the density of states): 33 to 35 s each on 16 vCPUs (Intel Xeon).", "Of these, the runs added for the analysis of the shells (methods run: r²SCAN) used 8.8 vCPU-minutes.", "Of these, the runs added for the analysis of the Fermi level (methods run: r²SCAN) used 9.3 vCPU-minutes.", "A calculation may also rest on runs that weren't added for it."]}}